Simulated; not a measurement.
{"formula": "Cu3TaS4", "space_group": "P-43m", "property": "point defect", "of": {"defect": "interstitial S"}, "method": {"name": "HSE06 supercell at one k-point, with the atoms held where r²SCAN left them after a search in PBEsol, and corrected for its size", "program": "VASP 6.6.1, with our DFT code for the band gap and the permittivities, and pydefect 0.10.1 for the correction"}, "notes": ["Each charge's spin was chosen at a k-point that splits degenerate levels, and in PBEsol unless another came close there, so a higher one may be the true one. Only its likeliest places were calculated, so a lower one may have been missed. Only the nearest neighbours are listed, so longer bonds may be left out.", "The remaining notes are on the crystal's structure and ground state.", "r²SCAN puts Cu's and Ag's filled d levels too high, so such a compound's gap is typically 0.6 to 1.1 eV too narrow, and can close."], "caution": "Some of these results are doubtful; see the notes after them.", "structure": {"cell": {"a": 5.493}, "sites": [["Cu", "3c", 0, 0.5, 0.5], ["Ta", "1b", 0.5, 0.5, 0.5], ["S", "4e", 0.2576, 0.2576, 0.2576]], "relaxed_in": "r²SCAN", "starting_structure": "a calculated one from the Materials Project"}, "values": {"host_band_gap_eV": 2.92, "stable_charges": [1, 0, -2], "further_charges_may_be_stable": true, "transition_levels": [{"charges": "+1/0", "above_valence_band_eV": 0.32, "below_conduction_band_eV": 2.61}, {"charges": "0/-2", "above_valence_band_eV": 2.86, "below_conduction_band_eV": 0.06}]}, "ground_state": {"method": "r²SCAN", "program": "our DFT code", "energy_above_hull_meV_per_atom": 0, "magnetic_order": "none"}, "notes_on_the_results": {"notes": ["Charges from +2 to −2 were calculated, in a supercell of 48 atoms whose images lie 9.5 Å apart. There, at one mean-value k-point, away from Γ, VASP relaxed 18 defect structures with PBEsol, and then, with r²SCAN, the best at each charge that the defect held. A relaxation stops, often at its first step in the second functional, once it is predicted to gain under 4 meV more in the first or 8 meV in the second, and that gain is counted. One that runs out of steps may have up to 50 meV left. The size correction (after Kumagai and Oba) uses a static permittivity of 6.1.", "VASP then ran HSE06 on four of the defect's structures and on the perfect cell, with the atoms held. Those are the states that were stable in r²SCAN or might become so, and the hybrid hasn't tested any other charge. The valence-band top is the perfect cell's highest level, moved by r²SCAN's step from its k-point to the true top, and the gap of 2.9 eV is HSE06's by our DFT code. These values leave out spin–orbit coupling, which narrows the ground state's gap by 0.05 eV.", "As the Fermi level rises through the gap, the defect's charge goes from +1 to 0, then −2. (+1/0) lies 0.32 eV above the valence-band top and 2.61 eV below the conduction-band bottom. (0/−2) lies 2.86 eV above the valence-band top and 0.06 eV below the conduction-band bottom. It takes more than one electron at once, but there the charge −1 lies 0.06 eV higher, so near that a negative U isn't shown.", "Counting from the valence-band top, the study from r²SCAN's energies, in the same gap, has (+1/0) at 0.62 eV; (0/−2) at 2.81 eV.", "At a charge of −2, it has 3 Cu at 2.29 to 2.38 Å and 1 Ta at 2.47 Å. At a charge of 0, it has 1 S at 2.10 Å, 1 Cu at 2.25 Å and 1 Ta at 2.50 Å, and one S atom has moved 1.1 Å away from it. At a charge of +1, with one unpaired electron and 57% of the atoms' spin on two S and one Cu, it has 1 S at 2.08 Å, 1 Cu at 2.26 Å and 1 Ta at 2.51 Å, and one S atom has moved 1.1 Å away from it.", "At a charge of +1, HSE06 leaves a force of 0.7 eV/Å, net of any in the perfect cell, on an atom, so that state might gain up to some tenths of an eV by relaxing.", "That near the conduction-band bottom, and at so high a charge, (0/−2) may not lie in the gap at all, given the error of the correction for the cell's size.", "HSE06 often makes so wide a gap too narrow, by a few tenths of an eV or, in the widest, by over 2 eV, so levels may lie further from one edge or both than is given, and one just inside the true gap may be missed."], "on_the_method": {"known_error": "This sort of defect wasn't checked systematically, but donors' levels deeper than 0.1 eV were 0.3 eV from measured ones on average, and anion vacancies' 0.5 eV."}}, "run_times": {"this_property": ["Our DFT code, r²SCAN single point (8 atoms, 54 k-points): 5 s on 4 vCPUs (AMD EPYC 9R45).", "Our DFT code, HSE06 single point with band energies (8 atoms, 54 k-points, bands at 4 k-points): 18 s on 16 vCPUs (AMD EPYC).", "Our DFT code, r²SCAN single point with band energies (8 atoms, 108 k-points, bands at 4 k-points): 3 s on 4 vCPUs (AMD EPYC).", "Our DFT code, r²SCAN DFPT Γ-point phonons, permittivity and Born charges with their ground state (8 atoms, 5×5×5 k-mesh, further k-points of its own for the field's response): 19 s on 16 vCPUs (AMD EPYC).", "pydefect, finite-size charge corrections, 26 runs: 2 to 3 s each on 4 vCPUs, summing to 55 s.", "Its runs, timed or not, include those on the perfect crystal, and the semilocal search for the defect's structures."]}}